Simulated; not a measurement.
{"formula": "CuIn5Se8", "space_group": "P-42m", "property": "large polarons", "method": {"name": "r²SCAN+rVV10, by Fröhlich's model and Feynman's solution of it, from the band masses, the Born charges and the vibrations at Γ, with the response to a field in r²SCAN", "program": "dft", "known_error": "In our tests on six simple semiconductors and halides, the electrons' coupling lay within 20% of the value that follows from measurements in five (listed by Devreese, arXiv:cond-mat/0004497) and was half of it in CuCl (whose measured phonon we took from memory), and holes, edges of d or f bands and compounds of Pb, Bi or Po weren't tested."}, "notes": ["Spin–orbit coupling is left out. Where an edge is made of the levels of In or Se, other than s levels, it can change that carrier's mass severalfold, and the other values change with the mass.", "Masses are in electron masses, at the polar phonons' energy from each band edge, and α is the Fröhlich coupling. The model leaves out short-range forces, which can trap a carrier whatever its α.", "Here k is in the reciprocal vectors of the cell that is given.", "The remaining notes are on the crystal's structure and ground state.", "r²SCAN+rVV10 puts Cu's and Ag's filled d levels too high, so such a compound's gap is typically 0.6 to 1.1 eV too narrow, and can close."], "caution": "Some of these results are doubtful; see the notes after them.", "values": {"electron_frohlich_coupling": 0.334, "electron_polaron_binding_meV": 7.0, "electron_polaron_mass_m_e": 0.12, "hole_frohlich_coupling": null, "hole_polaron_binding_meV": null, "hole_polaron_mass_m_e": null, "mean_longitudinal_polar_phonon_meV": 21}, "structure": {"cell": {"a": 5.78, "c": 11.51}, "sites": [["Cu", "1a", 0, 0, 0], ["In", "1b", 0.5, 0.5, 0.5], ["In", "4m", 0, 0.5, 0.2378], ["Se", "4n", 0.2263, 0.2263, 0.3842], ["Se", "4n", 0.2583, 0.2583, 0.8963]], "relaxed_in": "r²SCAN+rVV10", "starting_structure": "a calculated one from the Materials Project"}, "ground_state": {"method": "r²SCAN+rVV10", "program": "dft", "energy_above_hull_meV_per_atom": 1, "magnetic_order": "none"}, "notes_on_the_results": {"notes": ["ε∞ is 8.17 and ε₀ is 11.9, and 1/ε∞ − 1/ε₀, as a mean over directions, is 0.0382. The longitudinal polar modes that screen most lie between 7 and 29 meV. One mean stands for them only roughly.", "Electrons, at Γ: the conductivity mass is 0.11, and α uses ⟨√m⟩² = 0.11. Summed over the polar modes, α is 0.33, and with a mean phonon of 21 meV the length √(ħ/2mω) is 40.8 Å. The polaron is bound by 7.0 meV, and its mass is 0.12.", "Holes, at Γ: the conductivity mass is 0.79, and α uses ⟨√m⟩² = 1.1, over 2 bands. Summed over the polar modes, α is 1.07, and with a mean phonon of 21 meV the length √(ħ/2mω) is 12.7 Å. The polaron is bound by 22.7 meV, and its mass is 0.98. With the band's anisotropy, the coupling is taken to add to the polaron's mass as α = 1.20 would in a round band. By direction and band, the masses run from about 0.13 to 19 or more, so one mass stands for them only roughly. None of these numbers for the holes counts as a value, since in r²SCAN+rVV10 another valley at a point near k = (0.4, 0.4, 0.5), or a flat stretch of the band, lies within 0.05 eV of their edge, and the model leaves that out.", "With so narrow a calculated gap, ε∞ and a light band's mass can be far off, and the polarons' values with them."]}, "run_times": {"this_property": ["r²SCAN+rVV10 finite-difference Γ-point phonons with their ground state (14 atoms, 100 k-points): 2.4 min on 16 vCPUs (AMD EPYC).", "r²SCAN DFPT permittivity and Born charges with their ground state (14 atoms, 100 k-points, further k-points of its own for the field's response): 69 s on 16 vCPUs (AMD EPYC).", "r²SCAN+rVV10 single point with band energies (14 atoms, 64 k-points, bands at 49 k-points): 36 s on 16 vCPUs (Intel Xeon).", "r²SCAN+rVV10 single point with band energies, 2 runs (14 atoms, 64 k-points, bands at 10 k-points): 60 to 63 s each on 4 vCPUs (Intel Xeon).", "Together these used 74 vCPU-minutes."]}}